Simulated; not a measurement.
{"formula": "Ba2Co9O14", "space_group": "R-3", "property": "electric field gradients and quadrupole couplings", "method": {"name": "r²SCAN+U (U = 2.3 eV on Co)", "program": "dft", "known_error": "In our tests on 74 crystals, none a known magnet or with a U, 83 quadrupole couplings lay typically 10% from the measured ones, but small ones can be far off, and in four salts with nearly degenerate d orbitals Fe's Mössbauer splittings were mostly 1.6 to 3 times too large."}, "notes": ["The gradients are for atoms at rest. Vzz is the tensor's principal value of largest size. A coupling is the size of eQVzz/h, for the isotope's tabulated quadrupole moment Q (Stone, IAEA, INDC(NDS)-0833, 2021). A site's number counts its element's sites in the structure's order.", "The gradients are those of the magnetic state, whose order, uneven filling of the orbitals or slight distortion can give a site a gradient or an asymmetry that the structure's symmetry forbids. Where it makes a site's atoms differ, the largest is given. An NQR line leaves out the hyperfine field of that order, which would split it.", "The remaining notes are on the crystal's structure and ground state.", "In our tests on oxides, the gap in r²SCAN with a U missed measured ones by 0.5 eV on average, and was about as often too wide as too narrow.", "r²SCAN+U can choose the wrong magnetic order, or give one to a crystal that really has none.", "With a U, an order of the d orbitals can distort a crystal far more than it really does."], "caution": "The crystal's structure or ground state is in some doubt; see the notes after the results.", "structure": {"cell": {"a": 5.701, "c": 28.985}, "sites": [["Ba", "6c", 0, 0, 0.3824], ["Co", "3a", 0, 0, 0], ["Co", "3b", 0, 0, 0.5], ["Co", "6c", 0, 0, 0.0871], ["Co", "6c", 0, 0, 0.2662], ["Co", "9d", 0.5, 0, 0.5], ["O", "6c", 0, 0, 0.1998], ["O", "18f", 0.0265, 0.5127, 0.796], ["O", "18f", 0.0362, 0.5143, 0.6226]], "relaxed_in": "r²SCAN+U (U = 2.3 eV on Co)", "starting_structure": "a measured one from the Crystallography Open Database"}, "values": {"sites": {"Ba": {"Vzz_1e21_V_per_m2": 13.7, "asymmetry": 0.0, "isotope": "137Ba", "quadrupole_coupling_size_MHz": 78.1, "highest_NQR_line_MHz": 39.1}, "Co1": {"Vzz_1e21_V_per_m2": -0.38, "asymmetry": 0.0, "Vzz_axis": "along c", "isotope": "59Co", "quadrupole_coupling_size_MHz": 3.87, "highest_NQR_line_MHz": 0.828}, "Co2": {"Vzz_1e21_V_per_m2": 10.3, "asymmetry": 0.0, "Vzz_axis": "along c", "isotope": "59Co", "quadrupole_coupling_size_MHz": 105, "highest_NQR_line_MHz": 22.4}, "Co3": {"Vzz_1e21_V_per_m2": -0.41, "asymmetry": 0.0, "Vzz_axis": "along c", "isotope": "59Co", "quadrupole_coupling_size_MHz": 4.13, "highest_NQR_line_MHz": 0.884}, "Co4": {"Vzz_1e21_V_per_m2": -1.73, "asymmetry": 0.0, "Vzz_axis": "along c (towards a neighbouring O)", "isotope": "59Co", "quadrupole_coupling_size_MHz": 17.6, "highest_NQR_line_MHz": 3.77}, "Co5": {"Vzz_1e21_V_per_m2": 0.36, "asymmetry": 0.26, "Vzz_axis": "towards a neighbouring O", "isotope": "59Co", "quadrupole_coupling_size_MHz": 3.65, "highest_NQR_line_MHz": 0.777}, "O1": {"Vzz_1e21_V_per_m2": -0.152, "asymmetry": 0.0, "isotope": "17O", "quadrupole_coupling_size_MHz": 0.094, "highest_NQR_line_MHz": 0.028}, "O2": {"Vzz_1e21_V_per_m2": -2.46, "asymmetry": 0.69, "isotope": "17O", "quadrupole_coupling_size_MHz": 1.52, "highest_NQR_line_MHz": 0.424}, "O3": {"Vzz_1e21_V_per_m2": -8.87, "asymmetry": 0.33, "isotope": "17O", "quadrupole_coupling_size_MHz": 5.49, "highest_NQR_line_MHz": 1.61}}}, "ground_state": {"method": "r²SCAN+U", "program": "dft", "energy_above_hull_meV_per_atom": 10, "magnetic_order": "ferromagnetic"}, "notes_on_the_results": {"notes": ["By Löwdin's projections, Co2's d orbitals hold 7.24 electrons, and dxy + dx²−y² − (dxz + dyz)/2 − dz² is +0.35, with z along the axis of Vzz; Co3's d orbitals hold 7.25 electrons, and dxy + dx²−y² − (dxz + dyz)/2 − dz² is +0.05, with z along the axis of Vzz; Co4's d orbitals hold 7.25 electrons, and dxy + dx²−y² − (dxz + dyz)/2 − dz² is −0.03, with z along the axis of Vzz. These counts move charge from anions to cations, so they compare only between sites with like neighbours, and to about 0.03 electron. A positive imbalance makes Vzz more positive, but uneven p orbitals, which aren't counted, often outweigh it.", "The remaining notes are on the crystal's structure and ground state.", "The crystal's structure is within 0.1 Å of space group R-3m.", "The crystal's relaxation began in space group R-3m with 25 atoms in the primitive cell, and didn't keep that symmetry.", "The electrons with a U may settle in several states, and this is the lowest that a search found in this cell."]}, "run_times": {"this_property": ["r²SCAN+U single point with electric field gradients (25 atoms, 196 k-points, spin-polarised): 71 s on 16 vCPUs (AMD EPYC).", "r²SCAN+U single point (25 atoms, 196 k-points, spin-polarised): 70 s on 16 vCPUs (AMD EPYC).", "Together these used 38 vCPU-minutes."]}}